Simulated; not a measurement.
{"formula": "Y8Co5", "space_group": "P2_1/c", "property": "plasma frequency and Fermi velocity", "method": {"name": "r²SCAN", "program": "The DFT code and BoltzTraP2 26.3.1", "known_error": "In our tests on 28 metals, its plasma frequencies missed the measured ones by 13% in the median and were mostly too high, most of all in the magnets Fe and FeSn, at 1.7 and 2.6 times the measured."}, "notes": ["BoltzTraP2 interpolated the bands from 1874 irreducible k-points. The sums over the Fermi surface are at 300 K, without spin–orbit coupling. The plasma frequency is Drude's, unscreened. All electrons are taken to have one mean free path λ, which isn't calculated. Correlations that make electrons heavier are left out.", "These are the figures of the magnetic order that is given, and can change much with that order.", "The remaining notes are on the crystal's structure and ground state.", "r²SCAN puts the magnetic metals Cr, Fe and Co too low in energy beside many of their compounds, so one that has been made can seem unstable, most of all where that element is among its competing phases.", "r²SCAN can give a metal moments that are too large, or that the real one lacks, and can choose the wrong order."], "structure": {"cell": {"a": 7.119, "b": 7.251, "c": 24.562, "beta": 101.61}, "sites": [["Y", "4e", -0.0025, 0.1807, 0.1656], ["Y", "4e", 0.134, 0.0157, 0.5651], ["Y", "4e", 0.1798, 0.6899, 0.197], ["Y", "4e", 0.2246, 0.1573, 0.9431], ["Y", "4e", 0.3269, 0.1807, 0.8002], ["Y", "4e", 0.307, 0.5438, 0.5828], ["Y", "4e", 0.3571, 0.686, 0.9626], ["Y", "4e", 0.478, 0.6754, 0.8249], ["Co", "4e", 0.0173, 0.6432, 0.4834], ["Co", "4e", 0.1273, 0.5216, 0.7734], ["Co", "4e", 0.1724, 0.0517, 0.364], ["Co", "4e", 0.3435, 0.0265, 0.2188], ["Co", "4e", 0.4839, 0.1079, 0.4051]], "relaxed_in": "r²SCAN", "starting_structure": "a measured one from the Crystallography Open Database"}, "values": {"plasma_frequency_eV": 0.9, "rms_fermi_velocity_1e5_m_per_s": 1.02, "resistivity_times_mean_free_path_1e-16_ohm_m2": 67.5, "lowest_plasma_frequency_eV": 0.63, "highest_plasma_frequency_eV": 1.09, "resistivity_times_mean_free_path_along_best_axis_1e-16_ohm_m2": 47.7, "resistivity_times_mean_free_path_along_worst_axis_1e-16_ohm_m2": 122}, "ground_state": {"method": "r²SCAN", "program": "dft", "energy_above_hull_meV_per_atom": 42, "magnetic_order": "antiferromagnetic"}, "notes_on_the_results": {"notes": ["The plasma frequency is 1.09 eV along b, 0.92 at 6° from a and 0.63 at 6° from the normal to the ab plane, with a root mean square of 0.90. On their own k-mesh, these sums have 0.71 states per eV and atom at the Fermi level.", "The resistivity times λ is 47.7 × 10⁻¹⁶ Ω m² along b, 65.5 at 6° from a and 122 at 6° from the normal to the ab plane, with a harmonic mean of 67.5."]}, "run_times": {"this_property": ["r²SCAN single point with band energies, 34 runs (52 atoms, 84 k-points, spin-polarised): from 6.5 min to 11 min (both of those: bands at 144 k-points) on 16 vCPUs (AMD EPYC), summing to 4.9 h.", "BoltzTraP2, band interpolation and Boltzmann transport, 5 runs (52 atoms, 56 bands): from 4 s (34 irreducible k-points) to 21 s (1,874 irreducible k-points) on 4 vCPUs, summing to 43 s.", "Together these used 78 vCPU-hours."]}}